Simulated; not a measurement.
{"formula": "TaIr5Ga4", "space_group": "P4/mmm", "property": "orbital make-up of the electronic states", "method": {"name": "r²SCAN, with Löwdin's projections of the states", "program": "our DFT code", "known_error": "In our tests on 61 crystals, our DFT code and VASP agreed within 0.05 eV on a centre and 1 point on a share nine times in ten, but another choice of orbitals often changes a share by 10 to 60% of itself, and typically moves a centre by 0.1 eV, or by 0.3 for an early metal's d and 0.7 for a metal's p."}, "notes": ["Our DFT code projects the states on free atoms' orbitals, made orthogonal by Löwdin's method, and our own script averages over energy, so counts and shares are approximate.", "A shell's centre is the mean energy of the middle 80% of its filled states, over all its element's atoms, and its marks are the means around their 10% and 90% points. Its count includes its share of the bonds, so a formally empty shell has one too.", "Energies are from the Fermi level, and states are counted down to −12 eV, or −17 for Ta 5d, Ga 4s and Ga 4p. A shell may have gaps between its marks, so its centre is a mean and needn't be a level. Weight in a distant band can pull a mark far out, and the centre too.", "Densities of states are of both spins, and are converged to about 5%, except beside narrow peaks and in dips. Those at the Fermi level are averaged over about 0.1 eV, so beside a steep edge they take in its tail.", "The rest of the states lies in shells that aren't named, such as most elements' outer s, or in no orbital, as between the atoms. Most metals' empty p shells aren't projected on, so their neighbours' counts and shares take in part of that weight.", "These states are calculated without spin–orbit coupling, which would split Ir 5d and Ta 5d."], "values": {"filled_shells": {"Ta 5d": {"electrons_per_atom": 3.9, "centre_eV": -3.03, "lower_mark_eV": -5.7, "upper_mark_eV": -0.5}, "Ir 5d": {"electrons_per_atom": 8.1, "centre_eV": -3.53, "lower_mark_eV": -6.3, "upper_mark_eV": -1.5}, "Ga 4s": {"electrons_per_atom": 1.0, "centre_eV": -8.66, "lower_mark_eV": -11.3, "upper_mark_eV": -4.6}, "Ga 4p": {"electrons_per_atom": 2.2, "centre_eV": -5.46, "lower_mark_eV": -9.7, "upper_mark_eV": -1.9}}, "states_at_the_fermi_level_per_eV_per_atom": 0.26, "mean_states_per_eV_per_atom_in_ranges_from_the_fermi_level": {"−1.5 to 0 eV": 0.39, "−0.3 to 0 eV": 0.25, "0 to 0.3 eV": 0.3, "0 to 1.5 eV": 0.47}, "shares_at_the_fermi_level_percent": {"Ir 5d": 47, "Ta 5d": 25, "Ga 4p": 12, "Ga 4s": 7, "the rest": 9}, "states_at_the_fermi_level_per_eV_per_atom_of_its_element": {"Ta 5d": 0.65, "Ir 5d": 0.24, "Ga 4s": 0.047, "Ga 4p": 0.074}}, "structure": {"cell": {"a": 2.943, "c": 16.404}, "sites": [["Ta", "1a", 0, 0, 0], ["Ir", "1d", 0.5, 0.5, 0.5], ["Ir", "2h", 0.5, 0.5, 0.1159], ["Ir", "2h", 0.5, 0.5, 0.3086], ["Ga", "2g", 0, 0, 0.2109], ["Ga", "2g", 0, 0, 0.4038]], "relaxed_in": "r²SCAN", "starting_structure": "a calculated one from the Alexandria database"}, "ground_state": {"method": "r²SCAN", "program": "our DFT code", "energy_above_hull_meV_per_atom": 86, "magnetic_order": "none"}, "notes_on_the_results": {"notes": ["Within 1.5 eV of the Fermi level the density of states, per eV and atom and averaged over about 0.1 eV, is highest (0.82) at +1.05 eV. Within 1.5 eV of the Fermi level it is lowest (0.25) at −0.25 eV."]}, "run_times": {"this_property": ["Our DFT code, r²SCAN single point with density of states (10 atoms, 432 k-points, 1,936-point k-mesh for the density of states): 18 s on 16 vCPUs (AMD EPYC)."]}}